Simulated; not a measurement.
{"formula": "Y2Ti3Si4", "space_group": "P2_1/c", "property": "surface energy and work function", "of": {"face": "(0 0 1)", "termination": "half a plane of Ti, with Y at 0.44 Å beneath it as cut"}, "method": {"name": "r²SCAN on a slab", "program": "dft", "known_error": "In our r²SCAN tests on four faces of Fe and Ni, work functions were 0.25 to 1.0 eV too low, and Fe's mean surface energy matched measurement; other magnets' are untested."}, "notes": ["The slab was started in the crystal's magnetic order, and no other was tried at the face.", "The surface stress is rough: in our test on one face of a metal, it went from 0.8 to 1.9 N/m with the mesh and the thickness.", "The moments are sizes, for each element's outermost atoms, however deep those lie. Each is within a sphere whose radius is about 0.4 of its atom's shortest bond, so a change in that bond at the face changes the value by that alone.", "The cut leaves half of one plane on each side, and a face that ends in a whole plane can have very different values.", "The slab is bare and stoichiometric. A learned potential (PET-OMat) chose its cut and starting positions, from which r²SCAN relaxed it. A reconstruction may have been missed, and no other thickness was tried."], "caution": "The crystal's structure or ground state is in some doubt; see the notes after the results.", "values": {"surface_energy_J_per_m2": 1.77, "work_function_eV": 3.41, "tensile_surface_stress_averaged_over_directions_N_per_m": 1.3, "outer_atoms_move_out_from_slab_middle_A": {"Ti": -0.21}, "moment_within_spheres_of_topmost_atoms_μB": {"Ti": 1.31}, "their_moment_within_spheres_in_the_crystal_μB": {"Ti": 0.49}}, "structure": {"cell": {"a": 7.051, "b": 7.051, "c": 6.852, "beta": 108.88}, "sites": [["Y", "4e", 0.3096, 0.1694, 0.4327], ["Ti", "2a", 0, 0, 0], ["Ti", "4e", 0.2429, 0.6763, 0.2506], ["Si", "4e", 0.0022, 0.1238, 0.63], ["Si", "4e", 0.4164, 0.5403, 0.6298]], "relaxed_in": "r²SCAN", "starting_structure": "a calculated one from the Alexandria database", "slab": {"atoms": 72, "thickness_A": 13.0, "surface_cell": {"a": 7.05, "b": 14.1, "gamma": 90.0}}}, "ground_state": {"method": "r²SCAN", "program": "dft", "energy_above_hull_meV_per_atom": 0, "magnetic_order": "ferromagnetic"}, "notes_on_the_results": {"notes": ["The cut breaks 14.1 Ti–Si (2.65 to 2.80 Å), 12.1 Y–Si (2.92 to 3.13 Å), 12.1 Y–Ti (3.29 to 3.40 Å), 6.0 Y–Y (3.49 to 3.61 Å), 4.0 Si–Si (2.49 to 2.50 Å) and 4.0 Ti–Ti (3.03 to 3.05 Å) bonds per nm², for the two new faces together.", "Another cut of this face gives 1.78 J/m², as the mean of its two sides.", "The remaining notes are on the crystal's structure and ground state.", "DFT often gives a metal weak moments that the real one lacks, so this one's may not be real."]}, "run_times": {"this_property": ["The learned potential PET-OMat, first guess at the structure, which DFT may not use (18 atoms): 5 s on 4 vCPUs (AMD EPYC).", "The learned potential PET-OMat, screening and relaxations of candidate slabs, 3 runs (at most 96 atoms): from 43 s (1 face) to 2.1 min (15 faces) on 16 vCPUs (Intel Xeon), summing to 3.9 min.", "r²SCAN relaxation in a fixed cell, 6 runs (spin-polarised, cell with vacuum): from 2.4 min (36 atoms, 36 k-points, 5 steps) to 10 min (72 atoms, 18 k-points, 6 steps) on 16 vCPUs (Intel Xeon), summing to 33 min.", "r²SCAN single point, 10 runs (spin-polarised): from 46 s (36 atoms, 64 k-points, cell with vacuum) to 11 min (72 atoms, 40 k-points, cell with vacuum) on 16 vCPUs, summing to 43 min.", "Together these used 21 vCPU-hours.", "These runs were for 5 cuts of its faces together."]}}